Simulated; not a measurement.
{"formula": "BaCaNi", "space_group": "C2/m", "property": "plasma frequency and Fermi velocity", "method": {"name": "r²SCAN+rVV10", "program": "The DFT code and BoltzTraP2 26.3.1", "known_error": "In our tests on 28 metals, its plasma frequencies missed the measured ones by 13% in the median and were mostly too high, most of all in the magnets Fe and FeSn, at 1.7 and 2.6 times the measured."}, "notes": ["BoltzTraP2 interpolated the bands from 2269 irreducible k-points. The sums over the Fermi surface are at 300 K, without spin–orbit coupling. The plasma frequency is Drude's, unscreened. All electrons are taken to have one mean free path λ, which isn't calculated. Correlations that make electrons heavier are left out.", "These are the figures of the magnetic order that is given, and can change much with that order."], "caution": "The crystal's structure or ground state is in some doubt; see the notes after the results.", "values": {"plasma_frequency_eV": 2.34, "rms_fermi_velocity_1e5_m_per_s": 3.07, "resistivity_times_mean_free_path_1e-16_ohm_m2": 29.4, "lowest_plasma_frequency_eV": 2.2, "highest_plasma_frequency_eV": 2.42, "resistivity_times_mean_free_path_along_best_axis_1e-16_ohm_m2": 26.9, "resistivity_times_mean_free_path_along_worst_axis_1e-16_ohm_m2": 35.5, "spin_polarisation_of_current_percent": -3}, "structure": {"cell": {"a": 15.255, "b": 4.107, "c": 6.751, "beta": 100.75}, "sites": [["Ba", "4i", 0.1509, 0, 0.2975], ["Ca", "4i", 0.4025, 0, 0.2048], ["Ni", "4i", 0.2388, 0, 0.9177]], "relaxed_in": "r²SCAN+rVV10", "starting_structure": "a calculated one from the Alexandria database"}, "ground_state": {"method": "r²SCAN+rVV10", "program": "dft", "energy_above_hull_meV_per_atom": 88, "magnetic_order": "ferromagnetic", "kind_of_order_is_decided_in_this_method": false}, "notes_on_the_results": {"notes": ["The plasma frequency is 2.42 eV along b, 2.38 at 4° from the normal to the ab plane and 2.20 at 4° from a, with a root mean square of 2.34.", "The resistivity times λ is 26.9 × 10⁻¹⁶ Ω m² along b, 27.4 at 3° from the normal to the ab plane and 35.5 at 3° from a, with a harmonic mean of 29.4.", "The mean plasma frequency is 1.63 eV for the majority spin and 1.67 eV for the minority spin, which add in squares. In these sums the two spins have 0.30 and 0.47 states per eV and atom, with root-mean-square velocities of 3.42 and 2.82 × 10⁵ m/s. With one relaxation time, the current's spin polarisation is 3%, in favour of the minority spin.", "The remaining notes are on the crystal's structure and ground state.", "Another structure of this formula, one from Alexandria in space group P2_1/m, lies 20 meV per atom below the crystal.", "The magnetic order is undecided, since the lowest states are too close to rank with confidence. DFT often gives a metal weak moments that the real one lacks, so this one's may not be real."]}, "run_times": {"this_property": ["r²SCAN+rVV10 single point with band energies, 9 runs (6 atoms, 576 k-points, spin-polarised): from 54 s (bands at 112 k-points) to 2.2 min (bands at 295 k-points) on 16 vCPUs (Intel Xeon), summing to 15 min.", "BoltzTraP2, band interpolation and Boltzmann transport, 4 runs (6 atoms, 11 bands): from 4 s (112 irreducible k-points) to 24 s (2,269 irreducible k-points) on 4 vCPUs (AMD EPYC), summing to 40 s.", "Together these used 4.1 vCPU-hours."]}}